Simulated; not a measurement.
{"formula": "SrRh2B2", "space_group": "Fddd", "property": "phonon-limited electrical resistivity", "method": {"name": "Harmonic phonons and their coupling to the electrons by linear response in r²SCAN, without spin–orbit coupling, and then the Boltzmann equation, whose result our own script scales to the converged plasma energy", "program": "dft", "known_error": "In our tests it gave 0.35 to 1.6 times the measured resistivities of 37 compounds, and typically 0.85 times."}, "notes": ["The mesh of phonons stands for a supercell 11 Å wide. The electrons' smearing of 0.4 eV, with which the phonons were calculated, can hide a weak charge-density wave. For the sums over the Fermi surface, the phonons and their coupling were interpolated onto a much denser mesh.", "The resistivity that is given without an axis is the inverse of the conductivity's mean over directions, the mean free path is a mean too, and the plasma energy a root mean square.", "In our tests on 20 superconductors, λ in r²SCAN was typically 1.5 times the value inferred from experiment."], "caution": "Some of these results are doubtful; see the notes after them.", "values": {"resistivity_300K_microohm_cm": 37, "resistivity_by_axis_300K_microohm_cm": {"a": 26, "b": 34, "c": 73}, "resistivity_rise_300K_percent_per_K": 0.43, "resistivity_77K_microohm_cm": 3.9, "resistivity_of_8nm_wire_along_best_of_three_axes_300K_microohm_cm": 50, "current_weighted_mean_free_path_300K_nm": 12, "drude_lifetime_300K_fs": 24, "electronic_thermal_conductivity_by_wiedemann_franz_300K_W_per_m_K": 20, "plasma_energy_eV": 2.3, "plasma_energy_by_axis_eV": {"a": 2.8, "b": 2.4, "c": 1.7}, "root_mean_square_fermi_speed_1e6_m_per_s": 0.43, "states_of_both_spins_at_fermi_level_per_eV_per_atom": 0.17, "electron_phonon_coupling_lambda": 0.2, "transport_electron_phonon_coupling": 0.2, "phonon_energy_below_which_half_of_the_transport_coupling_lies_meV": 27, "phonon_energy_below_which_half_of_the_resistivity_at_77K_lies_meV": 15}, "structure": {"origin_choice": 2, "cell": {"a": 6.033, "b": 9.398, "c": 10.639}, "sites": [["Sr", "8a", 0.125, 0.125, 0.125], ["Rh", "16g", 0.125, 0.125, 0.4943], ["B", "16f", 0.125, 0.4533, 0.125]], "relaxed_in": "r²SCAN", "starting_structure": "a measured one from the Crystallography Open Database"}, "ground_state": {"method": "r²SCAN", "program": "dft", "energy_above_hull_meV_per_atom": 0, "magnetic_order": "none"}, "notes_on_the_results": {"notes": ["The ground state is a semimetal, whose bands overlap by under 0.5 eV, so the values depend strongly on where the functional puts the bands' edges. Two such crystals that we compared with measurements got only about a third of their measured resistivities.", "In μΩ cm, the resistivity is 1207 times the transport coupling, λ_tr, over the square of the plasma energy in eV, times 0.85 for how fully 300 K excites the phonons, and times 1.00 for the rest: the current favours the states that scatter least, and the bands change within kT of the Fermi level. The rise with temperature and the value at 77 K are by Ziman's formula, which at 77 K lay 10 to 80% above the full Boltzmann equation in our tests.", "The wire is a square one along a, the best of three directions at right angles, whose walls scatter every electron diffusely. Wires in other directions may differ: in our two tests on cubic metals, they gave up to 7% more in NiAl, and about twice as much in ReO₃.", "The mean free path isn't scaled to the converged plasma energy, and its convergence with the mesh for the Fermi surface wasn't checked. With an eighth of the points on the mesh for the Fermi surface, the resistivity comes out 1% lower, and the wire's differs by 1%. The full mesh's density of states is within 3% of the converged one. The phonons' own mesh wasn't refined.", "The remaining notes are on the crystal's structure and ground state.", "Learned potentials relaxed some other structures of this formula and put them higher, and DFT didn't calculate them, so one may still be lower."]}, "run_times": {"this_property": ["r²SCAN single point, 2 runs (10 atoms): 7 s (4×4×4 k-mesh) and 33 s (576 k-points) on 4 vCPUs (AMD EPYC).", "r²SCAN relaxation (10 atoms, 256 k-points, 2 steps): 5 s on 16 vCPUs (AMD EPYC).", "r²SCAN DFPT electron–phonon coupling with its ground state, Boltzmann resistivity and Eliashberg equations (10 atoms, 6×6×6 k-mesh, 2×2×2 q-mesh, 16×16×16 fine k- and q-mesh): 25 min on 60 vCPUs (AMD EPYC).", "Together these used 25 vCPU-hours."]}}